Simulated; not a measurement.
{"formula": "YScCu2", "space_group": "P4/mmm", "property": "optical response and colour of a metal", "method": {"name": "r²SCAN", "program": "dft", "known_error": "In our tests on 21 metals, its reflectance near 633 nm missed the measured one by 4 percentage points in the median, but by 19 to 28 in copper, TiN and AuAl₂, and in an earlier test by 38 in VN."}, "notes": ["The spectrum is that of independent particles, without local fields or spin–orbit coupling. The free electrons' damping isn't calculated, but taken as 0.1 eV. The transitions between bands are smeared by 0.1 eV, and their lifetimes, which would smooth peaks and dips, are left out.", "A reflectance is a flat surface's at normal incidence, and the colour is that of its mirror reflection in daylight. They and ε are means over polarisations. The film is free-standing and has that mean ε, and the sunlight is AM1.5G. The sphere is far smaller than the wavelength, and a value for a range is a mean over photon energy. The dip is the lowest clear local minimum from 390 to 750 nm, and its place is only rough.", "r²SCAN puts the filled d bands of Cu too high, so any transitions from them begin too low, in a true metal by some tenths of an eV.", "The lowest plasmon is taken as the first energy at which ε₁ rises through zero with an ε₂ under 2, or under 5 if that zero is sharp. The strongest peak of energy loss can lie far higher. Over 8 eV ε₁ often grazes zero, so the plasmon can be many eV wide, and another zero could have counted. Its energy hasn't been tested against measurement."], "caution": "The crystal's structure or ground state is in some doubt; see the notes after the results.", "structure": {"cell": {"a": 4.74, "c": 3.359}, "sites": [["Y", "1a", 0, 0, 0], ["Sc", "1c", 0.5, 0.5, 0], ["Cu", "2e", 0, 0.5, 0.5]], "relaxed_in": "r²SCAN", "starting_structure": "a calculated one from the Alexandria database"}, "values": {"unscreened_plasma_energy_of_free_electrons_eV": 5.11, "least_unscreened_plasma_energy_over_polarisations_eV": 4.99, "polarisation_of_plasmon_and_onset": "none, as they are those of the mean ε", "lowest_plasmon_eV": 12.51, "interband_onset_eV": null, "reflectance_percent": {"450 nm": 33, "550 nm": 40, "633 nm": 47, "650 nm": 49}, "permittivity_at_633_nm": {"ε1": -2.7, "ε2": 7.3}, "dip_in_reflectance": {"wavelength_nm": 410, "reflectance_percent": 32}, "interband_ε2": {"0.5 eV": 56, "0.75 eV": 53, "1 eV": 25, "1.25 eV": 11, "1.5 eV": 7.3, "2 eV": 7.1, "3 eV": 7.2, "5 eV": 8.5}, "plasmonic_quality_−ε1/ε2_at_633_nm": 0.37, "colour_CIELAB": {"L*": 70, "a*": 3, "b*": 10, "C*": 11}, "sunlight_absorbed_by_an_opaque_piece_percent": 40, "daylight_through_a_10_nm_film_percent": 49, "width_of_hyperbolic_range_eV": 0.0, "absorption_of_a_small_sphere_in_water_um2_per_um3": {"400 to 700 nm": 27, "700 to 1350 nm": 7.7}, "mean_interband_ε2_from_800_to_2500_nm": 29}, "ground_state": {"method": "r²SCAN", "program": "dft", "energy_above_hull_meV_per_atom": 43, "magnetic_order": "none"}, "notes_on_the_results": {"notes": ["The free electrons' plasma energy is 5.11 eV (5.0 across c and 5.4 along c). The mean ε₁ first rises through zero at 2.42 eV, but with an ε₂ of 6.9 that is too damped to count as a plasmon. The lowest zero that is sharp, or has little loss, is the plasmon at 12.51 eV.", "Up to 8 eV, the mean ε₂ of the transitions between bands has a local peak of 11 at 4.3 eV. It is already over 1 at 0.3 eV, the lowest energy that is looked at, so no onset is given. A clear window, in which it stays under 1 just above the plasmon, is looked for only where the plasmon lies under 5 eV.", "Between 0.5 and 5 eV, a small sphere of it in water absorbs with its most prominent peak at 2.40 eV, where its cross-section for each volume is 30 μm² per μm³ and ε is −0.34 + 7.1i for the polarisation that absorbs most. By 5 eV that cross-section has risen further, to 54. The sphere's plasmon needs ε₁ near −3.5 and a small ε₂.", "From 4.36 eV to 4.67 eV, ε₁ is negative for one polarisation and positive for another, and that is the widest of several such stretches. But to count as hyperbolic it has to be larger in size than ε₂ in both, and no such range is 0.05 eV wide. Within that stretch it comes nearest at 4.52 eV, where ε is 0.95 + 9.4i across c and −1.7 + 10i along c.", "The remaining notes are on the crystal's structure and ground state.", "Another structure of this formula, one from Alexandria in space group P4/mmm too but with its atoms arranged differently, lies 24 meV per atom below the crystal."]}, "run_times": {"this_property": ["r²SCAN single point with independent-particle optics (4 atoms, 784 k-points, 392-point k-mesh for the optics, 64 bands, k·p interpolation between the k-points): 21 s on 4 vCPUs (AMD EPYC)."]}}